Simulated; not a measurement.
{"formula": "YFeF5", "space_group": "C2/c", "property": "Bader charges", "method": {"name": "r²SCAN+U (U = 2.5 eV on Fe), with Bader's analysis of the density", "program": "our DFT code", "known_error": "In our tests on over 100 crystals, our DFT code's and VASP's mean charges of an element differed by 0.01 e in the median, and by about 0.3 e at most, in perchlorates, where our DFT code's match a calculation with all the electrons."}, "notes": ["A Bader charge is not an oxidation state: in a salt it's usually smaller, and in an alloy it also counts how the atoms share the space.", "Our own script averages the atoms' charges, and gives any maximum of the density on a bond between two like atoms of a non-metal or metalloid to those atoms.", "The remaining notes are on the crystal's structure and ground state.", "In our tests on five chlorides and bromides, the gap in r²SCAN with a U was up to 1.5 eV too narrow. We have tested no fluoride, whose gap may be several eV too narrow.", "r²SCAN+U can choose the wrong magnetic order, or give one to a crystal that really has none."], "values": {"mean_charges_e": {"Y": 2.42, "Fe": 1.62, "F": -0.81}, "mean_basin_volumes_Å3": {"Y": 12.2, "Fe": 10.3, "F": 16.2}}, "structure": {"cell": {"a": 9.003, "b": 6.804, "c": 7.532, "beta": 114.16}, "sites": [["Y", "4e", 0, 0.4492, 0.25], ["Fe", "4a", 0, 0, 0], ["F", "4e", 0, 0.1238, 0.25], ["F", "8f", 0.0094, 0.3179, 0.9645], ["F", "8f", 0.2394, 0.0263, 0.6256]], "relaxed_in": "r²SCAN+U (U = 2.5 eV on Fe)", "starting_structure": "a calculated one from the Alexandria database"}, "ground_state": {"method": "r²SCAN+U", "program": "our DFT code", "energy_above_hull_meV_per_atom": 62, "magnetic_order": "antiferromagnetic"}, "run_times": {"this_property": ["Our DFT code, r²SCAN+U single point with Bader charges (14 atoms, 192 k-points, spin-polarised): 48 s on 16 vCPUs (AMD EPYC)."]}}